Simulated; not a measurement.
{"fragment": "CH3NCH2", "formula": "C2H5N", "covered_by": "Si*, 12 in the cell, or 8.8 a nm²", "face": "C54-TiSi₂(111)", "about": "Part of a network of reactions for the thermal atomic layer deposition of TiSi2 on itself. The slab was cut from the crystal at rev-vdW-DF2's lattice (a = 4.805, b = 8.267, c = 8.541 Å), and is 6.9 Å thick, with its lowest 42% of atoms held and Si outermost. In rev-vdW-DF2 it had the lowest surface energy of 26 endings of 9 low-index faces that aren't polar, each in its smallest cell, at chemical potentials midway between those of the film's equilibria with its two neighbouring solids. In rev-vdW-DF2's tests of this slab with Cl, CO and an adatom, a finer k-mesh than the energies' moved an energy of adsorption by up to 0.01 eV (1.1%), a wider cell (where the site was the same) by 0.006 eV (0.5%), and more held layers by 0.04 eV (3.5%), where the percentages are of those energies' mean size. The film is taken to be this form of the crystal, though it may grow in another, or be amorphous.", "method": "Plane-wave PAW DFT in our DFT code. rev-vdW-DF2 made the structures and vibrations, from starts that learned potentials proposed, and r²SCAN+rVV10, optB88-vdW and RPBE are single points on those structures. optB88-vdW is close kin to rev-vdW-DF2, so their agreement shows little. RPBE has no dispersion, so it binds large fragments too weakly, to the slab and to each other. A star marks what is adsorbed. Energies are electronic, with no zero-point energy unless they say so. PET-MAD ran with D3 dispersion. The slab is Ti24Si48, with its lowest 30 atoms held, in a cell of 1.36 nm² by 25 Å, with a dipole correction. Its k-mesh is 2×2 shifted for structures and 3×3 for energies, which are extrapolated from a Gaussian smearing of 0.2 eV. Each energy had a search for lower electronic states. rev-vdW-DF2's also tested for a magnet, and the other methods have spin only where it found one. In a bond or a structure the slab's atoms are marked (s) and the layer's (l), and z is from the slab's highest atom under the layer alone. Atoms count as bonded within 1.22 times the sum of their covalent radii plus 0.1 Å, and hollows of different stacking aren't told apart. Wavenumbers are with the slab held still, so by the reduced mass the stretch of a bond to one of its atoms is too low, by up to about half where that atom is much the lighter. The layer is held still too, so the stretch of a heavy atom's bond to one of its light atoms can be several times too low. The layer serves as the surface. Its atoms stay near their places in the lowest arrangement found in which all touch the slab, and none of the slab's moves by over about 1.8 Å. Each energy is taken against that layer alone. Whatever the equation names is added to the whole layer. Whether such a layer would form, or last at a process's temperature, isn't tested here.", "the_layer_alone_in_rev-vdW-DF2": {"copies_by_their_bonds": {"Si to 4 Si and 2 Ti": 6, "Si to 2 Si and 1 Ti": 6}, "contacts_of_bonding_length_between_copies": {"Si–Si": 12}, "it_rebuilds_the_face": "It moves atoms of the slab by up to about 1.2 Å."}, "known_errors": ["Against 9 binding energies of H, O and small molecules on Ru, Rh and Ir, derived from measurements, the mean absolute error was 0.33 eV (29% of the mean size) in rev-vdW-DF2, 0.49 (43%) in r²SCAN+rVV10, 0.33 (29%) in optB88-vdW and 0.29 (25%) in RPBE. In rev-vdW-DF2, all of them were too strong. RPBE's error is mostly that of NH₃ and two alkanes, which it binds too weakly or not at all. In rev-vdW-DF2, 7 differences between them of over 0.2 eV (0.61 on average) were 25% off, and 100% had the right sign. So rev-vdW-DF2 missed our pass mark (0.2 eV and 25%, with differences under 50% off and 85% right in sign). Trends between faces are barely tested. No measured case had a halogen, a precursor or a large ligand, or was on Mo or a compound.", "That check is of clean faces. Among spectators only two values were checked, water's binding among O on Ru and CO's barrier to burning among O on Rh (with 0.44 of a layer, against the measured 0.5), and the mean absolute error was 0.18 eV (20% of the mean size) in rev-vdW-DF2, 0.33 (37%) in r²SCAN+rVV10, 0.18 (21%) in optB88-vdW and 0.27 (30%) in RPBE. These are too few for a pass.", "A lower arrangement may exist. A fragment that is no step's reactant has seldom had such a start.", "Of 161 random states and tops on covered faces, a search twice as long from another seed found one lower by over 0.1 eV for 29 (18%), by 1.12 eV at most, and only a higher one for 25. It found one for 1 of the 2 that had none.", "In 14 random cases with no spin in the narrower cells, VASP's r²SCAN+rVV10 gave the saddles' heights over their two ends within 0.008 eV of this program's on average (1.0% of their mean size), and 0.04 eV at worst."], "search": "The learned potential PET-MAD relaxed 112 starts, and then 64 changes to the lowest. Another learned potential relaxed the lowest again, with more starts. DFT relaxed 4 of the proposed structures.", "reaction": "CH3NCH2(g) → CH3NCH2*", "its_energy_eV": {"covered": {"rev-vdW-DF2": -1.45, "r²SCAN+rVV10": -1.7, "optB88-vdW": -1.4, "RPBE": -0.39, "range": "1.31 eV, 106% of their mean size (0.30 eV without RPBE)", "signs": "agree"}, "clean": {"rev-vdW-DF2": -1.76, "r²SCAN+rVV10": -1.92, "optB88-vdW": -1.73, "RPBE": -0.77}}, "rise_from_the_clean_face_eV": {"rev-vdW-DF2": 0.31, "r²SCAN+rVV10": 0.21, "optB88-vdW": 0.33, "RPBE": 0.38, "range": "0.17 eV, 55% of their mean size (0.12 eV without RPBE)", "signs": "agree"}, "in_rev-vdW-DF2": {"bonded": "C to 1 Si; N to 2 Si", "bonded_on_the_clean_face": "C to 1 Si and 1 Ti; N to 1 Si and 1 Ti", "bonds_to_the_slab_Å": {"C1–Si(l)": [1.94], "N4–Si(l)": [1.91], "N4–Si(s)": [2.04]}, "own_bonds_Å": {"C1–H2": 1.1, "C1–H3": 1.1, "C1–N4": 1.51, "N4–C5": 1.48, "C5–H6": 1.1, "C5–H7": 1.1, "C5–H8": 1.1}, "bader_charge_e": -1.35, "bader_charges_e": {"C1": -0.34, "H2": 0.03, "H3": 0.04, "N4": -1.45, "C5": 0.29, "H6": 0.03, "H7": 0.02, "H8": 0.03}, "work_function_eV": {"the_layer_alone": 5.03, "with_it": 4.4}, "structure_Å": "C1 0.00 0.00 2.10; H2 0.28 -0.40 3.08; H3 -0.29 1.06 2.22; N4 -1.16 -0.81 1.58; C5 -1.92 -1.35 2.73; H6 -2.76 -1.97 2.38; H7 -1.27 -1.98 3.36; H8 -2.32 -0.51 3.33; Si(l) 1.48 -0.10 0.85; Si(s) -2.35 -0.10 0.08; Si(l) -0.55 -2.00 0.22"}, "run_times": ["a search for a fragment's layers with the learned potential PET-MAD (102 atoms): 2,171 s on 16 vCPUs (AMD EPYC).", "anneals by molecular dynamics, and relaxations with a learned potential, and not DFT (84 atoms): 143 s on one shared H100.", "relaxations with a learned potential, and not DFT, 2 runs (84 to 92 atoms): 1 to 27 s each on one shared H100.", "rev-vdW-DF2 relaxation of a slab in our DFT code, 7 runs (84 to 92 atoms): 53 to 294 s each on 16 vCPUs (AMD EPYC, Intel Xeon).", "rev-vdW-DF2 single point on a slab in our DFT code, with a search for lower electronic states, 5 runs (84 to 92 atoms): 19 to 454 s each on 16 vCPUs (AMD EPYC).", "a search for a fragment's poses with the learned potential PET-MAD (92 atoms): 643 s on 16 vCPUs (Intel Xeon).", "r²SCAN+rVV10 single point on a slab in our DFT code, with a search for lower electronic states, 2 runs (84 to 92 atoms): 125 to 459 s each on 16 vCPUs (AMD EPYC, Intel Xeon).", "optB88-vdW single point on a slab in our DFT code, with a search for lower electronic states, 2 runs (84 to 92 atoms): 41 to 71 s each on 16 vCPUs (AMD EPYC, Intel Xeon).", "RPBE single point on a slab in our DFT code, with a search for lower electronic states, 2 runs (84 to 92 atoms): 47 to 77 s each on 16 vCPUs (AMD EPYC, Intel Xeon).", "rev-vdW-DF2 force constants of an adsorbate by finite differences in our DFT code, 2 runs (92 atoms): 365 to 493 s each on 16 vCPUs (AMD EPYC)."]}